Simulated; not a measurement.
{"formula": "B4H10", "space_group": "P2_1/c", "property": "effective masses", "method": {"name": "r²SCAN+rVV10 without spin–orbit coupling or phonons, as the bare bands' conductivity masses, averaged over each edge's carriers at 300 K", "program": "The DFT code and BoltzTraP2 26.3.1"}, "notes": ["A carrier's mass is the harmonic mean over directions.", "The distance to the next band is the least at one k-point, among the states within 0.1 eV of the edge.", "Coordinates of k are in the reciprocal axes of the conventional cell.", "The remaining notes are on the crystal's structure and ground state.", "In a crystal of molecules, the gap in r²SCAN+rVV10 was typically 35 to 45% narrower than by G₀W₀ in our tests."], "caution": "Some of these results are doubtful; see the notes after them.", "values": {"electron_mass_mₑ": 1.3, "electron_masses_by_direction_mₑ": {"along b": 1.2, "at 23° from the normal to the bc plane": 1.4, "at 3° from [10−1]": 1.4}, "electron_density_of_states_mass_mₑ": 1.2, "effective_density_of_conduction_states_at_300_K_per_cm3": 3.5e+19, "conduction_bottom_at": "Γ", "distance_to_the_next_conduction_band_eV": 0.19, "hole_mass_mₑ": 5.1, "hole_masses_by_direction_mₑ": {"along b": 3.0, "at 4° from c": 6.8, "at 4° from the normal to the bc plane": 9.5}, "hole_density_of_states_mass_mₑ": 6.1, "effective_density_of_valence_states_at_300_K_per_cm3": 3.7e+20, "valence_top_at": "zone-boundary point k = (0.5, 0, 0)", "distance_to_the_next_valence_band_eV": 0.0}, "structure": {"cell": {"a": 5.64, "b": 9.886, "c": 8.805, "beta": 112.58}, "sites": [["B", "4e", 0.0694, 0.2083, 0.3918], ["B", "4e", 0.09, 0.5857, 0.2716], ["B", "4e", 0.2509, 0.7318, 0.2689], ["B", "4e", 0.3975, 0.5708, 0.2473], ["H", "4e", 0.0498, 0.565, 0.392], ["H", "4e", 0.0901, 0.1844, 0.5294], ["H", "4e", 0.1124, 0.0734, 0.3561], ["H", "4e", 0.1373, 0.7009, 0.6389], ["H", "4e", 0.192, 0.0156, 0.7336], ["H", "4e", 0.2351, 0.2275, 0.8733], ["H", "4e", 0.3073, 0.6994, 0.8877], ["H", "4e", 0.399, 0.5408, 0.1159], ["H", "4e", 0.4287, 0.0343, 0.1324], ["H", "4e", 0.442, 0.7096, 0.231]], "relaxed_in": "r²SCAN+rVV10", "starting_structure": "a calculated one from the Materials Project"}, "ground_state": {"method": "r²SCAN+rVV10", "program": "dft", "energy_above_hull_meV_per_atom": 7, "magnetic_order": "none"}, "notes_on_the_results": {"on_the_method": {"known_error": "We have no test on crystals of molecules or on bands as narrow as its holes', whose masses depend strongly on the functional, and whose real carriers often hop as small polarons."}}, "run_times": {"this_property": ["r²SCAN+rVV10 single point with band energies, 7 runs (56 atoms, 24 k-points): from 7 s (bands at 1 k-point) to 29 s (bands at 320 k-points) on 16 vCPUs (AMD EPYC), summing to 1.9 min.", "BoltzTraP2, band interpolation and Boltzmann transport (56 atoms, 10 bands, 596 irreducible k-points): 23 s on 4 vCPUs (AMD EPYC).", "Together these used 31 vCPU-minutes."]}}